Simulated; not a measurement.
{"material": "P6/mmm VB₂(10-11) on Pnma NiSi(001)", "family": "joints between two conductors", "design": {"substrate": "NiSi", "film": "VB2", "fit": 1}, "method": "One abrupt interface between two stoichiometric slabs in vacuum, at 0 K, with the film strained to the substrate. Indices are on the axes of each space group's standard setting. Each crystal was relaxed beforehand in r²SCAN+rVV10 in VASP. The learned potential PET-MAD ranked its faces and endings, and with D3 chose the arrangement, and but for magnetic metals and some other magnets set the film's thinning and inner displacements and each slab's far face, which DFT holds as they are. r²SCAN+rVV10 in our DFT code (PAW, 480 eV, dipole correction) relaxed up to 6 Å on each side of the interface, and the same atoms of each slab alone, for up to three pairs of endings. The values are those of the pair with the highest work of separation less the cost of its two cuts, which is the potential's less what the bare slabs gain in DFT.", "check_against_measurements": {"summary": "The works were compared with published values for 30 pairs. The 6 pairs of solid elements, whose values rest on estimated surface energies, were 0.27 J/m² off (root mean square), but the 24 of a metal on a carbide, nitride or boride, mostly measured as liquid drops and then raised by 28% (the median by which the solid metals' calculated surface energies exceed their liquids' measured surface tensions), were 1.3 J/m² too high on average, and their differences hardly beat predicting none (1.15 against 1.26 J/m²). The work functions of 41 faces, nearly all of elements, were 0.31 eV off, and 0.11 eV too low on average. Works between other compounds, and the distance, are unchecked. About a fifth of the library was added after this comparison: most of its magnets, ordered alloys and semimetals, every crystal of over 24 atoms, and those with Pr, Nd or a noble gas.", "properties": {"work of separation": {"bar": "missed, with an error in a change of 1.18 J/m², against a bar of 0.45 and 1.44 for predicting no change", "least_change_taken_as_resolved": "1.45 J/m²"}, "contact potential": {"bar": "missed, with an error in a change of 0.41 eV, against a bar of 0.30 and 0.82 for predicting no change", "least_change_taken_as_resolved": "0.45 eV"}}}, "warnings": ["Nothing tests how far the two crystals would react in time, or whether this interface could be grown. Other faces, endings or oxygen contents can give very different values."], "substrate": {"formula": "NiSi", "space_group": "Pnma", "lattice_lengths_A": [5.109, 3.329, 5.567], "face": "(001)", "cells_in_the_ending": 1, "outer_planes_before_relaxing": "Si, Ni at 0.6 Å, Ni at 1.3 Å, Si at 1.9 Å", "on_the_relaxed_bare_face": "each element's outermost atom lies at a depth of 0.0 Å for Si and 0.6 Å for Ni", "bare_work_function_eV": 4.62}, "film": {"formula": "VB2", "space_group": "P6/mmm", "lattice_lengths_A": [2.986, 2.986, 3.008], "face": "(10-11)", "cells_in_the_ending": 1, "outer_planes_before_relaxing": "B, V at 0.3 Å, B at 0.7 Å, B at 2.0 Å", "on_the_relaxed_bare_face": "each element's outermost atom lies at a depth of 0.0 Å for B and 0.4 Å for V", "note": "The lattice lengths are the unstrained crystal's, and the bare levels the strained film's.", "bare_work_function_eV": 4.73}, "fit": "7 cells of VB₂(10-11) on 5 of NiSi(001), with [1-10-1] along [1-10], in 85.0 Å² and 226 atoms; the film is strained by +3.7% and −1.1% in the plane and −0.3% along its normal", "values": {"work_of_separation_J_per_m2": 2.9, "shortest_distance_across_A": 2.04, "contact_potential_eV": 0.11}, "standard_errors": {}, "definitions": {"work_of_separation_J_per_m2": "The energy to part the interface into two relaxed slabs, with the film still strained.", "shortest_distance_across_A": "The shortest distance between an atom of the substrate and one of the film.", "contact_potential_eV": "The film's work function less the substrate's, on the bare faces that join."}, "search": ["the learned potential PET-MAD, with D3's dispersion, relaxed 32 placings, and has a work of separation of 3.21 J/m² for this one", "NiSi ends, before relaxing and in one cell of its face, in Si, Ni at 0.6 Å, Ni at 1.3 Å, Si at 1.9 Å", "VB₂ ends, before relaxing and in one cell of its face, in B, V at 0.3 Å, B at 0.7 Å, B at 2.0 Å"], "other_endings": [], "bonding": "shortest distance across 2.04 Å (B–Si, the film's atom first); contacts within 1.17 times their covalent radii and 0.7 Å of both atoms' shortest: B–Si 7.1 per nm² at 2.04–2.19 Å, B–Ni 8.2 per nm² at 2.11–2.42 Å, V–Si 8.2 per nm² at 2.47–2.72 Å, V–Ni 8.2 per nm² at 2.58–3.05 Å", "structure": {"cell_A": [[3.329, 5.109, 0.0], [-13.314, 5.109, 0.0], [0.0, 0.0, 38.4]], "symbols": "Si Ni Ni Si Si Ni Ni Si Si Ni Ni Si Si Ni Ni Si Si Ni Ni Si Si Ni Ni Si Si Ni Ni Si Si Ni Ni Si Si Ni Ni Si Si Ni Ni Si Si Ni Ni Si Si Ni Ni Si Si Ni Ni Si Si Ni Ni Si Si Ni Ni Si Si Ni Ni Si Si Ni Ni Si Si Ni Ni Si Si Ni Ni Si Si Ni Ni Si Si Ni Ni Si Si Ni Ni Si Si Ni Ni Si Si Ni Ni Si Si Ni Ni Si B V B B V B B V B B V B B V B B V B B V B B V B B V B B V B B V B B V B B V B B V B B V B B V B B V B B V B B V B B V B B V B B V B B V B B V B B V B B V B B V B B V B B V B B V B B V B B V B B V B B V B B V B B V B B V B B V B B V B B V B B V B B V B", "substrate_atoms": 100, "positions_from_the_learned_potential_A": [[-7.49, 6.04, 7.02], [-9.15, 7.53, 7.44], [-12.48, 5.02, 8.1], [-7.49, 8.57, 8.58], [-9.15, 6.72, 9.59], [-7.49, 5.13, 10.15], [-7.49, 7.71, 10.81], [-9.15, 9.3, 11.41], [-7.49, 6.02, 12.32], [-9.15, 7.62, 12.91], [-12.48, 5.07, 13.59], [-7.49, 8.58, 14.18], [-9.15, 6.74, 15.14], [-7.47, 5.19, 15.78], [-7.43, 7.71, 16.39], [-9.18, 9.24, 16.88], [-7.22, 6.14, 18.11], [-9.14, 7.52, 18.28], [-12.72, 4.93, 19.22], [-7.45, 8.67, 19.16], [-4.16, 6.04, 7.02], [-5.83, 7.53, 7.44], [-9.15, 5.02, 8.1], [-7.49, 3.46, 8.58], [-5.82, 6.72, 9.59], [-4.16, 5.13, 10.15], [-4.16, 7.71, 10.81], [-9.15, 4.19, 11.41], [-4.16, 6.02, 12.32], [-5.82, 7.62, 12.91], [-9.15, 5.07, 13.59], [-7.49, 3.47, 14.18], [-5.82, 6.76, 15.09], [-4.17, 5.16, 15.65], [-4.17, 7.79, 16.34], [-9.11, 4.19, 17.07], [-4.14, 6.09, 17.74], [-5.42, 7.62, 19.01], [-9.18, 5.19, 19.16], [-7.29, 4.14, 19.69], [-0.83, 6.04, 7.02], [-5.83, 2.42, 7.44], [-5.82, 5.02, 8.1], [-4.16, 3.46, 8.58], [-2.5, 6.72, 9.59], [-0.83, 5.13, 10.15], [-4.16, 2.6, 10.81], [-5.82, 4.19, 11.41], [-0.83, 6.02, 12.32], [-5.82, 2.51, 12.91], [-5.82, 5.07, 13.59], [-4.16, 3.47, 14.18], [-2.49, 6.75, 15.09], [-0.83, 5.16, 15.72], [-4.16, 2.56, 16.39], [-5.79, 4.2, 16.98], [-0.86, 6.03, 18.0], [-5.98, 2.56, 18.49], [-5.33, 4.96, 19.21], [-4.02, 3.13, 19.42], [-10.82, 6.04, 7.02], [0.83, 2.42, 7.44], [0.83, 5.02, 8.1], [-10.82, 8.57, 8.58], [0.83, 1.61, 9.59], [-10.82, 5.13, 10.15], [-10.82, 7.71, 10.81], [0.83, 4.19, 11.41], [-10.82, 6.02, 12.32], [0.83, 2.51, 12.91], [0.83, 5.07, 13.59], [-10.82, 8.58, 14.18], [0.83, 1.62, 15.07], [-10.8, 5.13, 15.73], [-10.87, 7.64, 16.36], [0.79, 4.15, 16.97], [-10.98, 6.0, 17.96], [0.57, 2.42, 18.39], [1.08, 4.93, 19.2], [-10.88, 8.2, 19.52], [-0.83, 0.94, 7.02], [-2.5, 2.42, 7.44], [-2.5, 5.02, 8.1], [-0.83, 3.46, 8.58], [-2.5, 1.61, 9.59], [2.5, 5.13, 10.15], [-0.83, 2.6, 10.81], [-2.5, 4.19, 11.41], [-0.83, 0.91, 12.32], [-2.5, 2.51, 12.91], [-2.5, 5.07, 13.59], [-0.83, 3.47, 14.18], [-2.51, 1.64, 15.08], [2.46, 5.12, 15.65], [-0.84, 2.56, 16.3], [-2.5, 4.16, 16.91], [-0.82, 0.78, 17.74], [-2.24, 2.41, 18.4], [-2.72, 5.05, 19.04], [-0.9, 3.88, 19.44], [-2.95, 5.05, 31.38], [-5.38, 4.61, 30.97], [-3.37, 3.47, 30.95], [-4.45, 3.28, 29.47], [-2.96, 5.05, 29.1], [-5.27, 4.64, 28.81], [-2.12, 3.7, 27.51], [-4.42, 3.29, 27.19], [-2.92, 5.06, 26.86], [-4.06, 4.85, 25.56], [-2.08, 3.71, 25.26], [-4.4, 3.29, 24.92], [-1.73, 5.28, 23.65], [-4.05, 4.87, 23.3], [-2.05, 3.72, 22.99], [-3.18, 3.52, 21.68], [-1.67, 5.28, 21.48], [-3.94, 4.89, 20.89], [-7.23, 5.78, 31.38], [-9.65, 5.34, 30.97], [-7.65, 4.2, 30.95], [-8.73, 4.01, 29.47], [-7.24, 5.78, 29.1], [-9.55, 5.37, 28.81], [-6.4, 4.43, 27.51], [-8.7, 4.02, 27.19], [-7.2, 5.79, 26.86], [-8.34, 5.58, 25.56], [-6.37, 4.44, 25.25], [-8.68, 4.02, 24.92], [-6.01, 6.01, 23.63], [-8.33, 5.59, 23.31], [-6.33, 4.44, 22.99], [-7.51, 4.22, 21.74], [-5.98, 6.02, 21.45], [-8.29, 5.58, 21.0], [-11.51, 6.51, 31.38], [-0.62, 0.97, 30.97], [-11.93, 4.93, 30.95], [-9.68, 9.85, 29.47], [-11.52, 6.51, 29.1], [-0.51, 0.99, 28.81], [-10.68, 5.16, 27.51], [-9.65, 9.85, 27.19], [-11.48, 6.52, 26.86], [0.69, 1.2, 25.56], [-10.65, 5.17, 25.25], [-9.62, 9.86, 24.91], [-10.29, 6.73, 23.62], [0.72, 1.21, 23.3], [-10.63, 5.17, 22.95], [-11.76, 4.99, 21.56], [-10.22, 6.73, 21.42], [0.74, 1.22, 20.91], [-2.47, 2.13, 31.38], [-1.57, 6.8, 30.97], [0.43, 5.66, 30.95], [-0.65, 5.47, 29.47], [-2.48, 2.13, 29.1], [-1.46, 6.82, 28.81], [-1.64, 0.78, 27.51], [-0.61, 5.48, 27.19], [-2.45, 2.14, 26.86], [-3.59, 1.93, 25.56], [-1.61, 0.79, 25.25], [-0.59, 5.48, 24.93], [-1.25, 2.36, 23.64], [-3.57, 1.96, 23.32], [-1.6, 0.8, 22.98], [0.64, 5.72, 21.56], [-1.19, 2.36, 21.45], [-3.53, 1.98, 21.07], [-6.75, 2.86, 31.38], [-5.85, 7.53, 30.97], [-3.85, 6.39, 30.95], [-4.93, 6.2, 29.47], [-6.76, 2.86, 29.1], [-5.74, 7.55, 28.81], [-2.59, 6.62, 27.51], [-4.89, 6.2, 27.19], [-6.73, 2.87, 26.86], [-4.54, 7.77, 25.56], [-2.57, 6.63, 25.25], [-4.87, 6.21, 24.92], [-5.54, 3.08, 23.64], [-4.53, 7.77, 23.32], [-2.56, 6.63, 22.98], [-3.64, 6.43, 21.6], [-5.51, 3.11, 21.42], [-4.51, 7.74, 21.01], [-7.7, 8.7, 31.38], [-10.13, 8.26, 30.97], [-8.13, 7.12, 30.95], [-9.2, 6.93, 29.47], [-7.71, 8.7, 29.1], [-10.02, 8.28, 28.81], [-6.87, 7.35, 27.51], [-9.17, 6.93, 27.19], [-7.68, 8.71, 26.86], [-8.82, 8.5, 25.56], [-6.85, 7.36, 25.25], [-9.15, 6.94, 24.91], [-9.83, 3.81, 23.62], [-8.8, 8.51, 23.28], [-6.85, 7.35, 22.96], [-7.94, 7.14, 21.57], [-9.77, 3.79, 21.42], [-8.75, 8.52, 20.9], [1.33, 4.32, 31.38], [-1.1, 3.88, 30.97], [0.91, 2.74, 30.95], [-0.17, 2.55, 29.47], [1.32, 4.32, 29.1], [-0.99, 3.91, 28.81], [-11.15, 8.08, 27.51], [-0.14, 2.56, 27.19], [1.36, 4.33, 26.86], [0.22, 4.12, 25.56], [-11.12, 8.08, 25.25], [-0.11, 2.56, 24.92], [2.54, 4.54, 23.64], [0.24, 4.14, 23.31], [-11.1, 8.09, 22.97], [1.11, 2.75, 21.6], [2.59, 4.57, 21.49], [0.29, 4.14, 21.06]], "relaxed_positions_A": [[-7.49, 6.04, 7.02], [-9.15, 7.53, 7.44], [-12.48, 5.02, 8.1], [-7.49, 8.57, 8.58], [-9.15, 6.72, 9.59], [-7.49, 5.13, 10.15], [-7.49, 7.71, 10.81], [-9.15, 9.3, 11.41], [-7.49, 6.02, 12.32], [-9.15, 7.62, 12.91], [-12.48, 5.07, 13.59], [-7.49, 8.58, 14.18], [-9.13, 6.75, 15.14], [-7.47, 5.17, 15.78], [-7.42, 7.71, 16.39], [-9.17, 9.24, 16.91], [-7.25, 6.16, 18.14], [-9.14, 7.54, 18.32], [-12.71, 4.96, 19.24], [-7.47, 8.65, 19.24], [-4.16, 6.04, 7.02], [-5.83, 7.53, 7.44], [-9.15, 5.02, 8.1], [-7.49, 3.46, 8.58], [-5.82, 6.72, 9.59], [-4.16, 5.13, 10.15], [-4.16, 7.71, 10.81], [-9.15, 4.19, 11.41], [-4.16, 6.02, 12.32], [-5.82, 7.62, 12.91], [-9.15, 5.07, 13.59], [-7.49, 3.47, 14.18], [-5.82, 6.76, 15.09], [-4.17, 5.16, 15.65], [-4.17, 7.79, 16.35], [-9.11, 4.2, 17.09], [-4.14, 6.08, 17.75], [-5.43, 7.64, 18.99], [-9.21, 5.18, 19.19], [-7.3, 4.15, 19.73], [-0.83, 6.04, 7.02], [-5.83, 2.42, 7.44], [-5.82, 5.02, 8.1], [-4.16, 3.46, 8.58], [-2.5, 6.72, 9.59], [-0.83, 5.13, 10.15], [-4.16, 2.6, 10.81], [-5.82, 4.19, 11.41], [-0.83, 6.02, 12.32], [-5.82, 2.51, 12.91], [-5.82, 5.07, 13.59], [-4.16, 3.47, 14.18], [-2.49, 6.75, 15.1], [-0.82, 5.15, 15.73], [-4.16, 2.55, 16.39], [-5.79, 4.2, 16.99], [-0.85, 6.03, 18.03], [-6.0, 2.55, 18.52], [-5.33, 4.95, 19.23], [-4.02, 3.11, 19.46], [-10.82, 6.04, 7.02], [0.83, 2.42, 7.44], [0.83, 5.02, 8.1], [-10.82, 8.57, 8.58], [0.83, 1.61, 9.59], [-10.82, 5.13, 10.15], [-10.82, 7.71, 10.81], [0.83, 4.19, 11.41], [-10.82, 6.02, 12.32], [0.83, 2.51, 12.91], [0.83, 5.07, 13.59], [-10.82, 8.58, 14.18], [0.84, 1.62, 15.09], [-10.78, 5.12, 15.74], [-10.84, 7.64, 16.36], [0.81, 4.14, 16.96], [-10.97, 6.02, 17.99], [0.58, 2.44, 18.4], [1.06, 4.93, 19.19], [-10.88, 8.22, 19.56], [-0.83, 0.94, 7.02], [-2.5, 2.42, 7.44], [-2.5, 5.02, 8.1], [-0.83, 3.46, 8.58], [-2.5, 1.61, 9.59], [2.5, 5.13, 10.15], [-0.83, 2.6, 10.81], [-2.5, 4.19, 11.41], [-0.83, 0.91, 12.32], [-2.5, 2.51, 12.91], [-2.5, 5.07, 13.59], [-0.83, 3.47, 14.18], [-2.52, 1.64, 15.08], [2.47, 5.13, 15.65], [-0.85, 2.58, 16.3], [-2.5, 4.17, 16.91], [-0.82, 0.8, 17.75], [-2.26, 2.43, 18.39], [-2.72, 5.04, 19.06], [-0.91, 3.86, 19.49], [-2.96, 5.05, 31.46], [-5.38, 4.61, 31.05], [-3.38, 3.47, 31.03], [-4.46, 3.28, 29.56], [-2.97, 5.05, 29.19], [-5.28, 4.64, 28.89], [-2.13, 3.7, 27.59], [-4.42, 3.29, 27.27], [-2.93, 5.06, 26.94], [-4.07, 4.85, 25.64], [-2.09, 3.71, 25.33], [-4.4, 3.29, 24.99], [-1.74, 5.28, 23.71], [-4.06, 4.87, 23.36], [-2.05, 3.73, 23.04], [-3.19, 3.54, 21.74], [-1.68, 5.28, 21.54], [-3.93, 4.9, 20.93], [-7.24, 5.78, 31.46], [-9.66, 5.34, 31.05], [-7.66, 4.2, 31.03], [-8.74, 4.01, 29.56], [-7.25, 5.78, 29.19], [-9.55, 5.36, 28.89], [-6.41, 4.43, 27.59], [-8.7, 4.01, 27.27], [-7.21, 5.79, 26.94], [-8.35, 5.58, 25.64], [-6.38, 4.44, 25.33], [-8.69, 4.02, 24.99], [-6.01, 6.01, 23.69], [-8.32, 5.6, 23.38], [-6.33, 4.45, 23.04], [-7.51, 4.23, 21.8], [-5.97, 6.02, 21.5], [-8.3, 5.58, 21.05], [-11.52, 6.51, 31.46], [-0.63, 0.96, 31.05], [-11.94, 4.93, 31.03], [-9.69, 9.85, 29.56], [-11.53, 6.51, 29.19], [-0.52, 0.99, 28.89], [-10.69, 5.16, 27.59], [-9.66, 9.85, 27.27], [-11.49, 6.52, 26.94], [0.69, 1.2, 25.64], [-10.65, 5.17, 25.32], [-9.63, 9.86, 24.99], [-10.29, 6.73, 23.69], [0.72, 1.21, 23.36], [-10.63, 5.18, 23.0], [-11.76, 4.99, 21.62], [-10.22, 6.75, 21.48], [0.74, 1.23, 20.98], [-2.48, 2.13, 31.46], [-1.58, 6.8, 31.05], [0.42, 5.66, 31.03], [-0.65, 5.47, 29.56], [-2.49, 2.13, 29.19], [-1.47, 6.82, 28.89], [-1.65, 0.78, 27.59], [-0.62, 5.47, 27.27], [-2.46, 2.14, 26.94], [-3.59, 1.93, 25.64], [-1.62, 0.79, 25.33], [-0.6, 5.48, 25.0], [-1.26, 2.36, 23.7], [-3.58, 1.96, 23.38], [-1.6, 0.8, 23.04], [0.64, 5.73, 21.61], [-1.18, 2.36, 21.5], [-3.54, 1.99, 21.14], [-6.76, 2.86, 31.46], [-5.86, 7.53, 31.05], [-3.86, 6.39, 31.03], [-4.93, 6.2, 29.56], [-6.77, 2.86, 29.19], [-5.75, 7.55, 28.89], [-2.6, 6.62, 27.59], [-4.9, 6.2, 27.27], [-6.73, 2.87, 26.94], [-4.55, 7.77, 25.64], [-2.57, 6.63, 25.33], [-4.88, 6.21, 24.99], [-5.55, 3.08, 23.7], [-4.53, 7.78, 23.38], [-2.56, 6.63, 23.03], [-3.65, 6.43, 21.65], [-5.51, 3.1, 21.47], [-4.51, 7.75, 21.06], [-7.71, 8.7, 31.46], [-10.14, 8.26, 31.05], [-8.14, 7.12, 31.03], [-9.21, 6.93, 29.56], [-7.72, 8.7, 29.19], [-10.03, 8.28, 28.89], [-6.88, 7.35, 27.59], [-9.18, 6.93, 27.27], [-7.69, 8.71, 26.94], [-8.82, 8.5, 25.64], [-6.86, 7.35, 25.33], [-9.16, 6.95, 24.99], [-9.84, 3.81, 23.69], [-8.79, 8.52, 23.34], [-6.85, 7.36, 23.02], [-7.95, 7.14, 21.64], [-9.76, 3.8, 21.48], [-8.77, 8.52, 20.99], [1.32, 4.32, 31.46], [-1.1, 3.88, 31.05], [0.9, 2.74, 31.03], [-0.18, 2.55, 29.56], [1.31, 4.32, 29.19], [-1.0, 3.91, 28.89], [-11.16, 8.08, 27.59], [-0.15, 2.56, 27.27], [1.35, 4.33, 26.94], [0.21, 4.12, 25.64], [-11.13, 8.08, 25.33], [-0.11, 2.56, 24.99], [2.54, 4.55, 23.71], [0.23, 4.14, 23.37], [-11.09, 8.1, 23.02], [1.11, 2.76, 21.67], [2.6, 4.58, 21.53], [0.31, 4.16, 21.1]], "largest_force_eV_per_A": 0.015}, "run_times": ["structure search with the learned potential PET-MAD and D3 (226 atoms): 365 s on 16 vCPUs (AMD EPYC).", "r²SCAN+rVV10 relaxation of a slab in our DFT code, 3 runs (100 to 226 atoms): 239 to 960 s each on 16 vCPUs (Intel Xeon).", "r²SCAN+rVV10 single point of a slab in our DFT code, 3 runs (100 to 226 atoms): 103 to 721 s each on 16 vCPUs (Intel Xeon)."]}